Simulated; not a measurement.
{"property": "capture of carriers at a defect's level", "host": "α-quartz SiO₂", "formula": "SiO2", "space_group": "P3_221", "defect": "an interstitial B", "symbol": "B_i", "level": "(+2/+1)", "method": "Every value is calculated by DFT, and not measured, in our plane-wave PAW DFT code. Each is under its method's name: the screened hybrid HSE06; DD-r²SCAN, which is r²SCAN with a share of 1/ε∞ = 0.417 of unscreened exact exchange; the middle-range hybrid HISS; or plain r²SCAN, whose gap is too narrow. The cell has 144 sites, on r²SCAN's lattice, with one mean-value k-point and smooth cutoffs centred on 510 eV (HSE06 and HISS) and 540 eV (DD-r²SCAN and r²SCAN). Each charge's start came from a search of many sites, shapes and spins in r²SCAN and HSE06. HSE06 relaxed those starts. To find two states that a downhill path joins, one charge's structure is then given the other charge and relaxed. Each method relaxed both states at those spins, and followed each along the line through the minima, with closed shells kept unpolarised. Lower electronic states were searched for at both minima's structures, and not at the other points. The points take a looser SCF tolerance than the default, which moved a test's energy by under 0.2 meV. Where the carrier leaves its orbital on the defect, the difference of the two curves is extended as a straight line. Levels have Kumagai and Oba's correction (Phys. Rev. B 89, 195205), and count from that method's own band edges. The ions beyond the cell are added, as a second vibration that a point charge displaces, to the relaxation energies, Huang–Rhys factors, light, barriers and cross-sections. Cross-sections follow Alkauskas, Yan and Van de Walle (Phys. Rev. B 90, 075202), on each method's anharmonic curves. All take HSE06's electron–phonon coupling with the bands within 26 meV of the edge, uncorrected for the cell's charge, and a point charge's Sommerfeld factor at HSE06's harmonic mean mass. That analysis is by our own code. There is no spin–orbit coupling, dispersion term, vibrational entropy or narrowing of the gap by vibrations.", "lab_check": {"result": "This kind missed most of the marks that were set before it was compared with measurements. Only its levels passed. The figures are HSE06's, mostly for Si, Ge and GaN, and no gate oxide or silicon nitride was checked.", "levels": "Passed in HSE06 and DD-r²SCAN, and missed in the other two. 55 of 57 were found, and missed by 0.13 eV on average (10% of the gap), and by up to 0.67. DD-r²SCAN's missed by 0.13, HISS's by 0.18 and r²SCAN's by 0.28. Differences within a host missed by 0.14 eV, which is 90% of their mean size, though those over 0.2 eV had the right sign in 93% of pairs. The only three in oxides (Ga₂O₃ and ZnO) were all about 0.4 eV too shallow (34 to 71% of their depth). HSE06's gaps of GaN and AlN are 8% too narrow, and the other hybrids' 5 to 16% too wide. Oxides' gaps may be further off.", "relaxation_energies": "Missed. 20 were too large by 0.17 eV on average (53% of the measured mean), as an offset and not a factor, and the other hybrids' were larger still. In GaN about 0.07 eV of that comes from how the measured ones are defined. Changes within a host were good to 28%, and those over 0.1 eV had the right sign in 96% of pairs. Ten phonon energies were 37% too low, largely as they leave out the ions beyond the cell.", "light": "Missed. All 16 energies were too low, by 0.45 eV on average (17%; DD-r²SCAN's missed by 12% and HISS's by 11%) and by up to 1.3 in ZnO, though changes over 0.2 eV within a host all had the right sign. Ten widths in GaN were within 11% on average, but their order was unreliable.", "cross_sections": "Missed badly. 30 of 44 got a value. The 16 that release under three times their relaxation energy were off by a median factor of 10, and by up to 10⁵. The other 14 were off by a median factor of about 6,000, and by up to 10¹⁰ or more, nearly all too low, as were all 7 at attractive centres.", "barriers": "Missed. The cross-sections' own had a value for only 11, which missed by 0.02 eV on average, or as much as their size. Of the 16 classical barriers on the curves, 8 were under 0.1 eV, and the rest were 0.12 to 2.3 eV. So a high barrier or a small cross-section here doesn't show that the real capture is slow."}, "known_error": "A random sample, of 69 levels of 25 defects, was repeated in HSE06 in a cell about twice as large, at one k-point. In gaps over 2 eV the levels moved by 0.3% of the gap on average, the relaxation energies by 1.5% of their mean and the barriers by 5% of theirs. In narrower gaps those were 1.3%, 7% and 27%, the last mostly in a few cases. Cross-sections typically moved under twofold, but at worst by over 10⁵ (in Ge). By the later, fuller set of those repeats, about one in nine distances between the minima, and one in seven Huang–Rhys factors, moved by 10% or more. Searching 26 crossings in all coordinates changed their barriers by about 20% of their mean, and lowered 5 by over 0.1 eV. In a small cell, VASP's HSE06 repeated 172 sums of the two relaxation energies to 0.3% of their mean in the wider gaps, and to 0.5% in the narrower. In one more it ended in another electronic state, and was 55% higher. A barrier that rests on an extended curve is rough. Searching 47 defects again, with three times the random moves, found a state that was over 0.1 eV lower at 5 of their 154 stable charges (3%), all in oxides.", "definitions": "Q is the mass-weighted distance along the straight line from the higher charge's minimum (x = 0) to the lower's (x = 1). A charge's relaxation energy is its energy at the other's structure above its own minimum. Its phonon energy is from the cell's curvature along Q about that minimum, and its Huang–Rhys factor counts the phonons in its relaxation. A barrier on the curves is the least classical energy at which the two states meet, with the carrier at its band's edge. Tunnelling or a crossing off the line can make a real activation energy far lower, and a repulsive centre's field adds to it. Marcus's is (released − λ)²/4λ, for the mean relaxation energy λ, where the two are within twofold. A capture is inverted if it releases more than the final charge's relaxation energy. Light's energies are vertical ones, between the level and that band's edge. They're given where they lie in the gap and both charges keep the carrier on the defect, and don't show that it glows. A width is at half height, for a Gaussian. It takes one vibration along the line for all those in the cell, and so is narrower than they would give wherever soft and stiff ones both take part. A cross-section is for direct capture by many phonons alone, into one final structure, and is the coefficient over √(3kT/m), with the density-of-states mass. It leaves out capture through excited or hydrogen-like states, other vibrations, Auger capture and light, so a real one can be far larger. The carrier is taken to be in its band, though many oxides trap holes by themselves. A host's atom between the sites, with an empty site beside it, has sometimes just swung aside by about 1 Å, with its bonds whole. A small v is a vacancy.", "notes_with_values_in_HSE06_unless_they_name_another_method": ["Some of these results are doubtful; see the notes after them."], "band_gap_eV": {"HSE06": 7.82, "DD-r²SCAN": 10.58, "HISS": 8.97, "r²SCAN": 6.61}, "level_above_valence_band_eV": {"HSE06": 3.65, "DD-r²SCAN": 5.61, "HISS": 4.51, "r²SCAN": 2.8}, "distance_between_the_minima_u½Å": {"HSE06": 6.79, "DD-r²SCAN": 6.88, "HISS": 7.04, "r²SCAN": 6.64}, "longest_move_of_an_atom_Å": {"HSE06": 0.73, "DD-r²SCAN": 0.74, "HISS": 0.74, "r²SCAN": 0.74}, "part_of_each_relaxation_energy_from_ions_beyond_the_cell_eV": 0.33, "states": [{"charge": 2, "net_spin_μB": 1, "structure_in_HSE06": "One B lies between the sites, with 3 O at 1.48 to 1.54 Å and 1 Si at 2.33 Å.", "relaxation_energy_eV": {"HSE06": 3.21, "DD-r²SCAN": 3.39, "HISS": 3.48, "r²SCAN": 3.02}, "phonon_energy_meV": {"HSE06": 41, "DD-r²SCAN": 42, "HISS": 41, "r²SCAN": 40}, "Huang_Rhys_factor": {"HSE06": 72.0, "DD-r²SCAN": 75.0, "HISS": 79.0, "r²SCAN": 69.0}}, {"charge": 1, "net_spin_μB": 0, "structure_in_HSE06": "One B lies between the sites, with 2 O at 1.48 Å and 1 Si at 2.28 Å.", "relaxation_energy_eV": {"HSE06": 2.42, "DD-r²SCAN": 2.49, "HISS": 2.55, "r²SCAN": 2.35}, "phonon_energy_meV": {"HSE06": 31, "DD-r²SCAN": 29, "HISS": 30, "r²SCAN": 31}, "Huang_Rhys_factor": {"HSE06": 71.0, "DD-r²SCAN": 78.0, "HISS": 77.0, "r²SCAN": 68.0}}], "electron_capture": {"reaction": "B_i(+2) + e⁻ → B_i(+1)", "centre": "attractive", "energy_released_eV": {"HSE06": 4.17, "DD-r²SCAN": 4.97, "HISS": 4.47, "r²SCAN": 3.8}, "barrier_on_the_curves_eV": {"DD-r²SCAN": "over 2.5"}, "Marcus's_barrier_eV": {"HSE06": 0.16, "DD-r²SCAN": 0.35, "HISS": 0.17, "r²SCAN": 0.12}, "emitted_light_eV": {"HSE06": 1.75, "DD-r²SCAN": 2.48, "HISS": 1.92, "r²SCAN": 1.45}, "its_width_at_0_K_eV": {"HSE06": 0.55, "DD-r²SCAN": 0.56, "HISS": 0.56, "r²SCAN": 0.54}, "absorbed_light_that_frees_the_carrier_eV": {"HSE06": 7.38, "DD-r²SCAN": 8.36, "HISS": 7.95}, "doubts_on_the_cross_section": "With the coupling at B_i(+2) instead, HSE06 gives 3.8e-19 cm². An attractive centre often captures much faster through its hydrogen-like states.", "direct_multiphonon_cross_section_at_300_K_cm²": {"HSE06": 8.6e-18, "DD-r²SCAN": 3.3e-22, "HISS": 1.5e-18, "r²SCAN": 3.4e-16}, "its_range_among_the_hybrids_in_decades": 4.4, "in_HSE06": {"coupling_eV_per_u½Å": 0.1, "coupling_taken_at": "B_i(+1)", "Sommerfeld_factor_at_300_K": 51.0, "coefficient_at_300_K_cm³_per_s": 1.4e-10, "cross_section_cm²": {"150 K": 1.1e-17, "450 K": 1.2e-17}, "its_activation_energy_near_300_K_eV": 0.01}}, "hole_capture": {"reaction": "B_i(+1) + h⁺ → B_i(+2)", "centre": "repulsive", "energy_released_eV": {"HSE06": 3.65, "DD-r²SCAN": 5.61, "HISS": 4.51, "r²SCAN": 2.8}, "barrier_on_the_curves_eV": {"HSE06": 0.04, "r²SCAN": 0.01}, "Marcus's_barrier_eV": {"HSE06": 0.06, "DD-r²SCAN": 0.61, "HISS": 0.18, "r²SCAN": 0.0}, "emitted_light_eV": {"HSE06": 0.44, "DD-r²SCAN": 2.22, "HISS": 1.02}, "its_width_at_0_K_eV": {"DD-r²SCAN": 0.69, "HISS": 0.68}, "absorbed_light_that_frees_the_carrier_eV": {"HSE06": 6.07, "DD-r²SCAN": 8.1, "HISS": 7.06, "r²SCAN": 5.15}, "doubts_on_the_cross_section": "A point charge overstates the repulsion of so heavy or weakly screened a carrier.", "direct_multiphonon_cross_section_at_300_K_cm²": {"HSE06": 1e-24, "DD-r²SCAN": "under 1e-24", "HISS": "under 1e-24", "r²SCAN": 2.1e-24}, "in_HSE06": {"coupling_eV_per_u½Å": 0.0061, "coupling_taken_at": "B_i(+2)", "Sommerfeld_factor_at_300_K": 4.2e-10, "coefficient_at_300_K_cm³_per_s": 5.8e-18, "cross_section_cm²": {"150 K": "under 1e-24", "450 K": 2.3e-23}}}, "agreement_between_methods": {"the_level_lies": {"in the gap's lower half": "HSE06 and r²SCAN", "in the gap's upper half": "DD-r²SCAN and HISS"}, "the_lower_barrier_on_the_curves_is": {"the hole's": "HSE06, DD-r²SCAN, HISS and r²SCAN"}, "the_electron's_capture_is": {"inverted": "HSE06, DD-r²SCAN, HISS and r²SCAN"}, "the_hole's_capture_is": {"inverted": "HSE06, DD-r²SCAN and HISS", "not inverted": "r²SCAN"}, "range_of_λ_among_the_hybrids_as_percent_of_its_mean": 7}, "atoms_in_HSE06": {"orbital_that_takes_the_carrier": "By Löwdin's projections at x = 0.43 and one k-point, which can make like atoms differ, it has 66% on B1 (mostly p), 6% on O4 (mostly p) and 5% on Si3 (mostly p), and 0% on the half of the atoms that is furthest from the defect.", "bonds_and_near_distances_that_change_most_Å_from_+2_to_+1": ["O3–B1 1.540 → 2.529", "Si3–B1 3.177 → 2.279", "Si1–B1 2.328 → 2.676", "Si2–O3 1.767 → 1.645", "Si3–O7 1.603 → 1.716", "O3–Si1 1.710 → 1.599"], "columns": "atom | place at x = 0, in Å from the defect's middle | move to x = 1, in Å | moments at x = 0 and 1, in μB | Bader charges likewise", "nearest_atoms": ["B1 | 0.00 0.00 0.00 | -0.40 0.62 0.05 | 0.58 0.00 | 1.70 0.99", "O1 | -1.19 -0.58 0.66 | -0.10 0.19 0.00 | 0.06 0.00 | -1.70 -1.69", "O2 | 1.04 0.76 0.81 | -0.15 0.04 -0.06 | 0.07 0.00 | -1.69 -1.71", "Si1 | 2.33 -0.08 0.06 | -0.15 -0.06 -0.06 | 0.02 0.00 | 3.32 3.34", "Si2 | 1.04 -2.20 -1.86 | 0.11 -0.09 -0.08 | 0.01 0.00 | 3.34 3.35", "O5 | 0.05 1.63 -2.68 | 0.11 -0.07 0.12 | 0.02 0.00 | -1.68 -1.68", "Si3 | -1.38 2.00 -2.05 | 0.14 -0.22 0.33 | 0.04 0.00 | 3.35 3.26", "O6 | -1.22 3.03 -0.82 | -0.06 0.12 0.04 | 0.01 0.00 | -1.68 -1.68"]}, "curves_in_HSE06": {"columns": "x | Q in u½Å | the cell's energy in eV above its own minimum, of B_i(+2) | of B_i(+1). Brackets mark a point that the curve leaves out, as one charge's electrons are changing their state there or before it, and a dash one that wasn't obtained.", "points": ["-0.39 | -2.63 | 2.671 | 5.588", "-0.31 | -2.11 | 1.458 | 4.299", "-0.16 | -1.06 | 0.270 | 2.815", "0.00 | 0.00 | 0.000 | 2.085", "0.14 | 0.97 | 0.132 | 1.673", "0.29 | 1.94 | 0.425 | 1.322", "0.43 | 2.91 | 0.797 | 0.973", "0.57 | 3.88 | 1.219 | 0.631", "0.71 | 4.85 | 1.694 | 0.322", "0.86 | 5.82 | 2.238 | 0.092", "1.00 | 6.79 | 2.877 | 0.000", "1.18 | 8.02 | 3.864 | 0.196", "1.31 | 8.90 | (4.662) | 0.629", "1.45 | 9.83 | – | 1.424", "1.59 | 10.77 | – | 2.621"]}, "host_crystal": {"primitive_cell_Å": ["4.9192 0.0000 0.0000", "-2.4596 4.2602 0.0000", "0.0000 0.0000 5.4160"], "supercell_matrix": [[-2, 1, 0], [-2, -3, 0], [2, 1, 2]], "nearest_image_Å": 13, "means_over_directions_in_r²SCAN": {"optical_permittivity": 2.4, "static_permittivity": 4.5, "mean_longitudinal_optical_phonon_meV": 124}, "masses_of_one_band_and_valley_in_HSE06": {"electron": {"density_of_states": 0.49, "harmonic_mean": 0.49}, "hole": {"density_of_states": 4.2, "harmonic_mean": 3.0}}}, "notes_on_the_results": {"notes_with_values_in_HSE06_unless_they_name_another_method": ["B_i(+2) is never the lowest charge (a negative U), by at least 0.86 eV: +3 and +1 are equal at 2.64 eV from the valence band's edge.", "This B_i(+1) lies 1.89 eV above the lowest that was found at that charge, and so is metastable. The level between the two charges' lowest states is at 1.78 eV from the valence band's edge.", "In HSE06, DD-r²SCAN, HISS and r²SCAN an atom moves by over 0.6 Å, so one straight vibration describes the change only roughly.", "In DD-r²SCAN the bound on the electron's barrier holds only on this straight line. Two parabolas with the mean relaxation energy would cross at under half that height, so a bent path may be far lower.", "A level that involves a strongly relaxed state can depend on the cell. "]}, "run_times": ["HSE06 relaxation and search for lower electronic states in our DFT code, 4 runs (145 atoms): 19 to 26 s each on one H100.", "HSE06 in our DFT code: both charges' relaxations, the points of both curves, and the searches for lower electronic states (145 atoms): 164 s on one H100.", "HSE06 relaxation of the perfect supercell, and band edges in the primitive cell, in our DFT code (144 atoms): 15 s on one H200.", "HSE06 electron–phonon couplings with the band edges in our DFT code (145 atoms): 113 s on one H100.", "DD-r²SCAN in our DFT code: both charges' relaxations, the points of both curves, and the searches for lower electronic states (145 atoms): 220 s on one H100.", "DD-r²SCAN relaxation of the perfect supercell, and band edges in the primitive cell, in our DFT code (144 atoms): 14 s on one H200.", "HISS in our DFT code: both charges' relaxations, the points of both curves, and the searches for lower electronic states (145 atoms): 182 s on one H100.", "HISS relaxation of the perfect supercell, and band edges in the primitive cell, in our DFT code (144 atoms): 24 s on one H200.", "r²SCAN in our DFT code: both charges' relaxations, the points of both curves, and the searches for lower electronic states (145 atoms): 922 s on 32 vCPUs (Intel Xeon).", "r²SCAN relaxation of the perfect supercell, and band edges in the primitive cell, in our DFT code (144 atoms): 10 s on 32 vCPUs (AMD EPYC)."]}